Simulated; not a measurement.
{"title": "Selective deposition: the packing of a layer of AcOH [acetic acid] on bare Pt(111)", "series": [{"series": "Selective deposition: a layer of AcOH [acetic acid] on each surface", "what_changes": "the surface"}, {"series": "Selective deposition: a layer of each inhibitor on bare Pt(111)", "what_changes": "the inhibitor"}], "layer": "a layer of C₂H₃O₂ from AcOH, held by O–Pt bonds", "equation": "AcOH → C₂H₃O₂* + ½ H₂", "notation": "A star marks what is bound to the surface.", "method": {"slab": "The slab was cut from the bulk crystal, with 4 atomic layers. The lowest 2 are held at the bulk's places. Its pattern was then repeated in a wider cell. For this record DFT relaxed all but the 50 held atoms of the slab's 100 (Pt₁₀₀), in a periodic cell of 13.88 by 13.88 Å at 120° (1.67 nm²) that is 25 Å high.", "dft": "Plane-wave PAW DFT, with a cutoff of 570 eV (around which the plane waves fade out), a 2×2 mesh of k-points shifted from Γ by 0.5 and 0.5 of a step, Gaussian smearing of 0.2 eV and a dipole correction. Each gas is one molecule in a box, at the same cutoff. Structures were converged on r²SCAN+rVV10's own forces, nearly always to 0.04 eV/Å, and to 0.1 unless a doubt says otherwise, by our optimiser, in which a learned potential only chooses the next point. Each energy is then a single point with a search for lower electronic states, magnetic ones included. The values in optB88-vdW, rev-vdW-DF2 and RPBE are such single points on r²SCAN+rVV10's structures, and not those methods' own minima or saddles. RPBE has no dispersion term, so can put a state that dispersion binds, as it does a large adsorbed molecule, far too high.", "form": "Its form is the product of a first reaction on the clean face: scission of its O–H bond. Our rule on r²SCAN+rVV10's rates picked it as the likeliest to last, of the forms that were calculated. The hydrogen that it leaves on the face is taken to go as H₂, with no barrier calculated. The fragment may well go on to lose more, which this layer leaves out.", "search": "Molecules were added one at a time, from 1254 starts in all, which the potential PET-MAD (PET-MAD-S 1.6, learned from r²SCAN without spin), with D3(BJ) added, relaxed and ranked. The molecules could change their sites, and evenly spaced starts were tried too. The best were also annealed from 450 K with a second learned potential. At each listed coverage DFT took a few steps from the best few of each search, and relaxed the lowest. A lower packing may exist."}, "known_errors": ["This method's transition states missed our check against measurements: r²SCAN+rVV10 put 18 of 19, mostly of small molecules on silicon and metals, lower against the gas than experiments do, and was off by 0.38 eV on average (76% of their mean size, or 3.7 decades in a rate at 250 °C), and rev-vdW-DF2 by 0.30 eV (59%). A second check judged r²SCAN+rVV10's mean errors by pass marks that we fixed beforehand. Its measurements are mostly of small molecules, and its desorptions mostly of weakly bound ones, near 200 K. The 55 free-energy barriers to desorption from metals were 22% off, mostly too high, which passes, but is no better than guessing one value for all (rev-vdW-DF2 was 30% off, mostly too low, and misses). Without Au and Ag r²SCAN+rVV10's error is 32%, which would miss. The 31 on bare oxides and graphite were 18% off, which passes (rev-vdW-DF2 was 29% off, and misses). The 20 prefactors of desorption were 1.5 decades off, mostly too high, which only just passes, but is no better than guessing one value for all. The 16 free-energy barriers to a first reaction on metals were 26% off, mostly too low, which misses (rev-vdW-DF2 was 26% off, mostly too low, and misses). The 14 free-energy barriers to a layer's decomposition on metals were 51% off, mostly too high, which misses, and is no better than guessing one value for all (rev-vdW-DF2 was 50% off, and misses). The worst was four times too high, in a perfect layer that left its fragments no free site, and 3 more layers gave no value. The 10 chances that a precursor reacts at a collision were 4.2 decades off, too high in 8, which misses, and is no better than guessing one value for all (rev-vdW-DF2 was 4.0 decades off, too high in 8, and misses). About half of those references are our estimates from the dose that saturates a face, whereas the calculation is for its best site. The 12 chances that H₂ or CH₄ reacts at a collision with a metal were 1.6 decades off, too high in 12, which passes (rev-vdW-DF2 was 1.0 decades off, too high in 10, and passes). The 43 full layers' densities were 27% off, which misses. On metals the outcome was right for 42 of 43 molecules that react on heating, and 18 of 27 that leave whole, which misses. Another 5 of its slowest cases hadn't ended. No rate was checked for a precursor of Mo, Ru or Hf, on a native oxide, or for any precursor on a layer.", "Of 30 random early layers that were searched again, twice as hard and from another seed, 28 (nine on conductors) were compared in r²SCAN+rVV10, as the other two had since been given another form. The full layer's count changed in 10 (36%), by one molecule in seven and by two in three, so its density is rough. At the same coverage the mean energy of adding moved by 0.05 eV on average (4% of its mean size), either way. The first molecule's moved by over 0.1 eV in five, and by 0.69 eV (32%) at most.", "Every molecule takes one form, that of the first on the clean face, and counts only if it lies about as close to the face as that. Later reactions, such as further bonds to the face or cross-links, are left out, as are the barriers to adding each molecule. The cell holds a whole number of molecules, so the density comes in steps of 0.60 per nm². A real layer has disorder and gaps that so small a cell can't show.", "Energies are electronic ones, extrapolated to no smearing, with no zero-point, thermal or entropy terms and no spin–orbit coupling. They hold for this slab and coverage, and the slab's size wasn't varied for this case.", "These are calculated steps on ideal slabs, and no forecast of whether or where a film grows, even where the methods agree. A rule that we built on such steps called 22 of 50 published cases of selective deposition rightly (44%), where always saying “no selectivity” gets 25."], "coverages": {"about": "An energy of adding is the equation's, for each molecule that was added since the row before, and is negative where that is favourable. Heights are those of each molecule's top atom above the clean face's four highest heavy atoms. The hidden share and the widest opening (a circle's diameter) are of the molecules' van der Waals spheres, seen from straight above. The spacing is the mean distance to the nearest molecule's foot. Charges are Bader's, for each molecule's largest fragment. All but the energies are r²SCAN+rVV10's.", "in_order": [{"molecules": 0, "per_nm2": 0.0, "dipole_e_Å": 0.0, "work_function_eV": 5.81}, {"molecules": 1, "per_nm2": 0.6, "energy_of_adding_eV": {"r²SCAN+rVV10": -0.52, "rev-vdW-DF2": -0.28, "optB88-vdW": -0.34, "RPBE": 0.53}, "bonds_to_the_face": {"O–Pt": {"for_each_molecule": 2.0, "mean_Å": 2.07}}, "heights_Å": [4.6], "spacing_Å": 13.9, "hidden_share": 0.1, "widest_opening_Å": 11.5, "charge_e": -0.41, "dipole_e_Å": 0.47, "work_function_eV": 5.31}, {"molecules": 2, "per_nm2": 1.2, "bonds_to_the_face": {"O–Pt": {"for_each_molecule": 2.0, "mean_Å": 2.08}}, "heights_Å": [4.6, 4.6], "spacing_Å": 3.8, "hidden_share": 0.19, "widest_opening_Å": 10.0, "charge_e": -0.43, "dipole_e_Å": 0.83, "work_function_eV": 4.92}, {"molecules": 4, "per_nm2": 2.4, "bonds_to_the_face": {"O–Pt": {"for_each_molecule": 2.0, "mean_Å": 2.09}}, "heights_Å": [4.6, 4.6, 4.6, 4.6], "spacing_Å": 3.8, "hidden_share": 0.36, "widest_opening_Å": 6.2, "charge_e": -0.45, "dipole_e_Å": 1.37, "work_function_eV": 4.35}, {"molecules": 5, "per_nm2": 3.0, "bonds_to_the_face": {"O–Pt": {"for_each_molecule": 2.0, "mean_Å": 2.09}}, "heights_Å": [4.6, 4.6, 4.6, 4.6, 4.6], "spacing_Å": 3.8, "hidden_share": 0.44, "widest_opening_Å": 6.2, "charge_e": -0.45, "dipole_e_Å": 1.58, "work_function_eV": 4.13}, {"molecules": 7, "per_nm2": 4.2, "bonds_to_the_face": {"O–Pt": {"for_each_molecule": 2.0, "mean_Å": 2.09}}, "heights_Å": [4.5, 4.6, 4.6, 4.6, 4.6, 4.6, 4.6], "spacing_Å": 3.8, "hidden_share": 0.62, "widest_opening_Å": 4.9, "charge_e": -0.46, "dipole_e_Å": 1.93, "work_function_eV": 3.76}, {"molecules": 8, "per_nm2": 4.8, "bonds_to_the_face": {"O–Pt": {"for_each_molecule": 2.0, "mean_Å": 2.1}}, "heights_Å": [4.6, 4.6, 4.6, 4.6, 4.6, 4.6, 4.6, 4.6], "spacing_Å": 3.7, "hidden_share": 0.7, "widest_opening_Å": 4.0, "charge_e": -0.46, "dipole_e_Å": 2.08, "work_function_eV": 3.6}, {"molecules": 10, "per_nm2": 6.0, "bonds_to_the_face": {"O–Pt": {"for_each_molecule": 2.0, "mean_Å": 2.1}}, "heights_Å": [4.5, 4.6, 4.6, 4.6, 4.6, 4.6, 4.6, 4.6, 4.6, 4.6], "spacing_Å": 3.7, "hidden_share": 0.86, "widest_opening_Å": 2.5, "charge_e": -0.46, "dipole_e_Å": 2.31, "work_function_eV": 3.36}, {"molecules": 11, "per_nm2": 6.6, "bonds_to_the_face": {"O–Pt": {"for_each_molecule": 2.0, "mean_Å": 2.1}}, "heights_Å": [4.5, 4.5, 4.5, 4.5, 4.6, 4.6, 4.6, 4.6, 4.6, 4.6, 4.6], "spacing_Å": 3.7, "hidden_share": 0.92, "widest_opening_Å": 2.6, "charge_e": -0.46, "dipole_e_Å": 2.39, "work_function_eV": 3.28}, {"molecules": 12, "per_nm2": 7.2, "is": "the full layer", "bonds_to_the_face": {"O–Pt": {"for_each_molecule": 2.0, "mean_Å": 2.1}}, "heights_Å": [4.5, 4.5, 4.5, 4.6, 4.6, 4.6, 4.6, 4.6, 4.6, 4.6, 4.6, 4.6], "spacing_Å": 3.4, "hidden_share": 0.98, "widest_opening_Å": 0.6, "charge_e": -0.46, "dipole_e_Å": 2.46, "work_function_eV": 3.22}, {"molecules": 13, "per_nm2": 7.8, "is": "one more than the full layer", "bonds_to_the_face": {"O–Pt": {"for_each_molecule": 1.9, "mean_Å": 2.09}}, "heights_Å": [4.5, 4.5, 4.5, 4.5, 4.6, 4.6, 4.6, 4.6, 4.6, 4.6, 4.6, 4.6, 5.3], "spacing_Å": 3.3, "hidden_share": 0.99, "widest_opening_Å": 0.3, "charge_e": -0.46, "dipole_e_Å": 2.19, "work_function_eV": 3.51}]}, "full_layer": {"criterion": "By our own criterion the layer is full once further molecules would each gain over 0.5 eV less than the first, on average. That is the least limit that we use.", "molecules": 12, "per_nm2": 7.2, "count_by_each_method_among_the_listed_coverages": {"r²SCAN+rVV10": 12, "rev-vdW-DF2": 12, "optB88-vdW": 12, "RPBE": 10}}, "values": [{"quantity": "the energy of adding the first molecule", "eV": {"r²SCAN+rVV10": -0.52, "rev-vdW-DF2": -0.28, "optB88-vdW": -0.34, "RPBE": 0.53}, "agreement": "The slab's 3 methods with dispersion agree on the sign, and span 0.24 eV, or 46% of r²SCAN+rVV10's value. RPBE, without dispersion, has the opposite sign to r²SCAN+rVV10."}, {"quantity": "the mean energy of adding a molecule, up to the full layer", "eV": {"r²SCAN+rVV10": -0.52, "rev-vdW-DF2": -0.26, "optB88-vdW": -0.38, "RPBE": 0.93}, "agreement": "The slab's 3 methods with dispersion agree on the sign, and span 0.26 eV, or 50% of r²SCAN+rVV10's value. RPBE, without dispersion, has the opposite sign to r²SCAN+rVV10."}], "notes": ["On a 3×3 mesh of k-points, r²SCAN+rVV10 moves the first molecule's energy by +0.01 eV (2%).", "On a 3×3 mesh of k-points, r²SCAN+rVV10 moves the full layer's mean energy by -0.01 eV (1%)."], "structure": {"about": "The full layer as r²SCAN+rVV10 relaxed it, in Å, without the hydrogens on carbon. The vacuum lies along +z.", "cell_in_the_plane": [[13.88, 0.0], [-6.94, 12.02]], "molecules": ["C 4.66 5.32 16.94; C 4.74 5.29 15.44; O 5.34 6.26 14.89; O 4.21 4.29 14.89", "C 8.25 4.14 16.94; C 8.24 4.06 15.44; O 9.37 4.03 14.88; O 7.11 4.02 14.89", "C 7.78 0.30 16.94; C 7.69 0.33 15.44; O 7.09 -0.64 14.90; O 8.22 1.33 14.89", "C 4.18 1.48 16.93; C 4.18 1.56 15.43; O 3.05 1.59 14.88; O 5.31 1.60 14.88", "C -2.40 9.85 16.94; C -2.25 9.94 15.44; O -2.78 10.94 14.89; O -1.62 9.00 14.89", "C 1.73 7.44 16.94; C 1.85 7.54 15.44; O 1.34 8.57 14.90; O 2.46 6.59 14.88", "C 3.76 10.21 16.93; C 3.64 10.09 15.43; O 3.01 11.03 14.87; O 4.14 9.07 14.90", "C 7.90 7.78 16.93; C 7.74 7.69 15.44; O 7.11 8.63 14.89; O 8.28 6.69 14.88", "C 12.28 6.33 16.93; C 12.30 6.36 15.43; O 13.44 6.33 14.90; O 11.17 6.41 14.87", "C 0.99 2.94 16.94; C 0.84 2.88 15.44; O 0.27 1.88 14.94; O 1.29 3.90 14.85", "C 7.09 11.30 16.93; C 7.07 11.27 15.43; O 5.93 11.31 14.90; O 8.19 11.21 14.86", "C 11.45 2.66 16.94; C 11.58 2.72 15.45; O 12.15 3.73 14.95; O 11.13 1.71 14.85"], "atoms_of_the_face_that_they_are_bonded_to": "Pt -0.15 6.39 12.81; Pt 1.31 4.04 12.79; Pt 2.65 6.44 12.81; Pt 2.79 1.64 12.80; Pt 4.12 4.07 12.80; Pt 5.47 6.43 12.81; Pt -2.81 11.19 12.80; Pt 5.51 1.61 12.80; Pt 6.89 4.02 12.80; Pt 8.27 6.45 12.78; Pt -1.45 8.84 12.79; Pt -0.01 11.22 12.81; Pt 8.28 1.56 12.81; Pt 9.60 3.99 12.80; Pt -2.87 6.43 12.79; Pt 1.32 8.81 12.82; Pt 2.80 11.19 12.79; Pt 11.09 1.58 12.79; Pt -1.52 3.97 12.83; Pt 4.13 8.82 12.82; Pt 5.61 11.24 12.81; Pt 0.02 1.65 12.81; Pt 6.91 8.80 12.80; Pt -5.54 11.22 12.79"}, "run_times": ["search for a layer's packing with the learned potential PET-MAD and D3(BJ), 13 runs (107 to 191 atoms): 198 to 811 s each on 32 vCPUs (AMD EPYC).", "r²SCAN+rVV10 relaxation, with the learned potential PET-MAD choosing the steps, 3 runs (100 to 177 atoms): 79 to 463 s each on 16 vCPUs (AMD EPYC).", "r²SCAN+rVV10 single point, with a search for lower electronic states, 13 runs (100 to 191 atoms): 1,229 to 6,600 s each on 16 vCPUs (AMD EPYC, Intel Xeon).", "anneals by molecular dynamics, and relaxations with a learned potential, and not DFT, 10 runs (107 to 191 atoms): 106 to 207 s each on one shared H100.", "r²SCAN+rVV10 start of a relaxation, with the learned potential PET-MAD choosing the steps, 48 runs (107 to 191 atoms): 184 to 1,080 s each on 16 vCPUs (AMD EPYC, Intel Xeon).", "r²SCAN+rVV10 relaxation of a molecule in the DFT code, with the learned potential PET-MAD choosing the steps, 2 runs (2 to 8 atoms): 24 to 152 s each on 8 vCPUs (AMD EPYC, Intel Xeon).", "r²SCAN+rVV10 single point of a molecule in the DFT code, with a search for lower electronic states, 2 runs (2 to 8 atoms): 29 to 138 s each on 8 vCPUs (AMD EPYC, Intel Xeon).", "search for a layer's weakest molecule with the learned potential PET-MAD and D3(BJ) (184 atoms): 163 s on 16 vCPUs (AMD EPYC).", "rev-vdW-DF2 single point, with a search for lower electronic states, 12 runs (100 to 191 atoms): 765 to 5,144 s each on 16 vCPUs (AMD EPYC, Intel Xeon).", "optB88-vdW single point, with a search for lower electronic states, 12 runs (100 to 191 atoms): 795 to 2,721 s each on 16 vCPUs (AMD EPYC, Intel Xeon).", "RPBE single point, with a search for lower electronic states, 12 runs (100 to 191 atoms): 680 to 3,221 s each on 16 vCPUs (AMD EPYC, Intel Xeon).", "rev-vdW-DF2 single point of a molecule in the DFT code, with a search for lower electronic states, 2 runs (2 to 8 atoms): 18 to 61 s each on 8 vCPUs (AMD EPYC, Intel Xeon).", "optB88-vdW single point of a molecule in the DFT code, with a search for lower electronic states, 2 runs (2 to 8 atoms): 18 to 65 s each on 8 vCPUs (AMD EPYC, Intel Xeon).", "RPBE single point of a molecule in the DFT code, with a search for lower electronic states, 2 runs (2 to 8 atoms): 11 to 52 s each on 8 vCPUs (AMD EPYC, Intel Xeon).", "r²SCAN+rVV10 single point, with a search for lower electronic states, 3 runs (100 to 184 atoms): 3,298 to 7,135 s each on 32 vCPUs (AMD EPYC, Intel Xeon)."]}